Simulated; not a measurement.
{"formula": "Mo", "space_group": "Im-3m", "property": "the elastic constants, and the bulk, shear and Young's moduli", "method": {"name": "small strains, starting from the crystal as relaxed in BEEF-vdW", "program": "VASP 6.6.1", "run_in": "BEEF-vdW", "as_run": ["VASP strained the relaxed crystal, in BEEF-vdW."], "in_general": "The cell is strained slightly along each independent direction, its atoms are relaxed, and the elastic constants are read from the stresses, in the ground state's own method and magnetic order. The moduli are Hill's means for a dense polycrystal at 0 K. They say how a perfect crystal gives at first, and nothing of when it yields or breaks. Our DFT code, VASP or ABINIT gives the forces and stresses, and our own scripts fit the constants to them. Outside our DFT code they also relax the atoms, and they correct VASP's stress for its cutoff."}, "notes": ["VASP strained the relaxed crystal, in BEEF-vdW."], "values": {"bulk_modulus_in_GPa": 257, "shear_modulus_in_GPa": 119, "Young's_modulus_in_GPa": 310}, "structure": {"cell": {"a": 3.166}, "sites": [["Mo", "2a", 0, 0, 0]], "relaxed_in": "BEEF-vdW", "starting_structure": "a measured one from the Crystallography Open Database"}, "notes_on_the_results": {"notes": ["Elastic constants in GPa (atoms relaxed under strains of about 2%): C₁₁ = 456, C₁₂ = 157, C₄₄ = 103.", "A polycrystal, by Hill's mean: bulk modulus 257 GPa, shear modulus 119 GPa, Young's modulus 310 GPa, Poisson's ratio 0.30."]}, "run_times": {"this_calculation": ["The learned potential PET-OMat, finite-difference Hessian to precondition DFT's relaxation, 2 runs (1 atom): 1 s each on 4 vCPUs (Intel Xeon).", "VASP, BEEF-vdW relaxation in a fixed cell for the elastic constants, 2 runs (1 atom, 30×30×30 k-mesh, 1 step): 82 to 98 s each on 16 vCPUs.", "Together these used 48 vCPU-minutes."]}}